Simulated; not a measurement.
{"formula": "CsC2AsH6Se2", "space_group": "C2/c", "property": "band gap", "method": {"name": "HSE06, without phonons or spin–orbit coupling, but for the values that name the coupling", "program": "dft", "known_error": "In our tests on 150 semiconductors to which it gave 1 to 4 eV, HSE06 missed the measured gap by 0.3 eV on average, and was up to about 1 eV too narrow in ionic ones."}, "values": {"band_gap_eV": 3.43, "gap_type": "direct", "valence_top_at": "Γ", "conduction_bottom_at": "Γ", "least_direct_gap_eV": 3.43, "band_gap_with_spin_orbit_eV": 3.39}, "structure": {"cell": {"a": 9.955, "b": 10.143, "c": 9.826, "beta": 116.33}, "sites": [["Cs", "4e", 0, 0.1084, 0.25], ["C", "8f", 0.1338, 0.4451, 0.9064], ["As", "4e", 0, 0.6729, 0.25], ["H", "8f", 0.0676, 0.4812, 0.4304], ["H", "8f", 0.1996, 0.3876, 1.0081], ["H", "8f", 0.2058, 0.4925, 0.8636], ["Se", "8f", 0.137, 0.2102, 0.6574]], "relaxed_in": "r²SCAN", "starting_structure": "a measured one from the Crystallography Open Database"}, "ground_state": {"method": "r²SCAN", "program": "dft", "energy_above_hull_meV_per_atom": 70, "band_gap_eV": 2.76, "magnetic_order": "none"}, "notes_on_the_results": {"notes": ["The gap with spin–orbit coupling is HSE06's, less the 0.04 eV that the coupling takes from the gap in r²SCAN on this structure."]}, "run_times": {"this_property": ["HSE06 single point with band energies (24 atoms, 30 k-points, bands at 4 k-points): 42 s on 16 vCPUs (AMD EPYC).", "r²SCAN+SOC single point with band energies (24 atoms, 30 k-points, with a search for the band edges over many further k-points): 27 s on 16 vCPUs (AMD EPYC).", "Together these used 18 vCPU-minutes.", "Of these, the runs added for a study of the band edges with spin–orbit coupling (methods run: r²SCAN+SOC) used 7.2 vCPU-minutes.", "A calculation may also rest on runs that weren't added for it."]}}